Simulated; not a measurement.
{"formula": "NbV2O7", "space_group": "Pa-3", "property": "electric field gradients and quadrupole couplings", "method": {"name": "r²SCAN+U (U = 1 eV on V)", "program": "dft", "known_error": "In our tests on 74 crystals, none a known magnet or with a U, 83 quadrupole couplings lay typically 10% from the measured ones, but small ones can be far off, and in four salts with nearly degenerate d orbitals Fe's Mössbauer splittings were mostly 1.6 to 3 times too large."}, "notes": ["The gradients are for atoms at rest. Vzz is the tensor's principal value of largest size. A coupling is the size of eQVzz/h, for the isotope's tabulated quadrupole moment Q (Stone, IAEA, INDC(NDS)-0833, 2021). A site's number counts its element's sites in the structure's order.", "The gradients are those of the magnetic state, whose order, uneven filling of the orbitals or slight distortion can give a site a gradient or an asymmetry that the structure's symmetry forbids. Where it makes a site's atoms differ, the largest is given. An NQR line leaves out the hyperfine field of that order, which would split it.", "The remaining notes are on the crystal's structure and ground state.", "r²SCAN+U can choose the wrong magnetic order, or give one to a crystal that really has none.", "A U can give moments to a compound with one d electron that really has none, as it does the metal SrVO₃, and VO₂, whose ions really pair."], "caution": "Some of these results are doubtful; see the notes after them.", "values": {"sites": {"Nb": {"Vzz_1e21_V_per_m2": 0.71, "asymmetry": 0.0, "Vzz_axis": "along ⟨111⟩", "isotope": "93Nb", "quadrupole_coupling_size_MHz": 5.48, "highest_NQR_line_MHz": 0.914}, "V": {"Vzz_1e21_V_per_m2": 1.49, "asymmetry": 0.0, "isotope": "51V", "quadrupole_coupling_size_MHz": 1.87, "highest_NQR_line_MHz": 0.401}, "O1": {"Vzz_1e21_V_per_m2": 3.8, "asymmetry": 0.0, "isotope": "17O", "quadrupole_coupling_size_MHz": 2.35, "highest_NQR_line_MHz": 0.705}, "O2": {"Vzz_1e21_V_per_m2": 2.7, "asymmetry": 0.31, "isotope": "17O", "quadrupole_coupling_size_MHz": 1.67, "highest_NQR_line_MHz": 0.492}}}, "structure": {"cell": {"a": 8.749}, "sites": [["Nb", "4a", 0, 0, 0], ["V", "8c", 0.384, 0.384, 0.384], ["O", "4b", 0.5, 0.5, 0.5], ["O", "24d", 0.063, 0.6968, 0.4079]], "relaxed_in": "r²SCAN+U (U = 1 eV on V)", "starting_structure": "a calculated one from the Alexandria database"}, "ground_state": {"method": "r²SCAN+U", "program": "dft", "energy_above_hull_meV_per_atom": 49, "magnetic_order": "ferromagnetic"}, "notes_on_the_results": {"notes": ["Among the atoms of Nb, Vzz lies along 4 different directions.", "By Löwdin's projections, Nb's d orbitals hold 3.02 electrons, and dxy + dx²−y² − (dxz + dyz)/2 − dz² is +0.02, with z along the axis of Vzz. These counts move charge from anions to cations, so they compare only between sites with like neighbours, and to about 0.03 electron. A positive imbalance makes Vzz more positive, but uneven p orbitals, which aren't counted, often outweigh it.", "At V, O1 and O2, a coarser mesh of k-points may change the gradient by up to a quarter, or by 0.04 × 10²¹ V/m² where it is small.", "The remaining notes are on the crystal's structure and ground state.", "The V ions lie on a symmetry axis and, by a rough count from the net moment, may have their d level partly filled, and no run started from a Jahn–Teller distortion that alternates from ion to ion. So r²SCAN+U could have missed a gap that needs such a distortion, or an order of the orbitals or charges.", "The electrons with a U may settle in several states, and this is the lowest that a search found in this cell.", "The ground state's Fermi level lies about 0.8 eV above a gap of about 2.1 eV, with 4 electrons between them for every 40 atoms.", "The crystal comes out as a metal with its U, which suits insulators: a U favours moments, and an order of charges or orbitals that would open a gap can be missed."]}, "run_times": {"this_property": ["r²SCAN+U single point with electric field gradients, 2 runs (40 atoms, spin-polarised): 28 s (5×5×5 k-mesh) and 57 s (250 k-points) on 16 vCPUs (AMD EPYC).", "r²SCAN+U single point (40 atoms, 128 k-points, spin-polarised): 39 s on 16 vCPUs (AMD EPYC).", "Together these used 33 vCPU-minutes."]}}